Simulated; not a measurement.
{"formula": "K2Pu2VS6", "space_group": "C2/m", "property": "plasma frequency and Fermi velocity", "method": {"name": "r²SCAN+rVV10", "program": "The DFT code and BoltzTraP2 26.3.1", "known_error": "In our tests on 28 metals, its plasma frequencies missed the measured ones by 13% in the median and were mostly too high, most of all in the magnets Fe and FeSn, at 1.7 and 2.6 times the measured."}, "notes": ["BoltzTraP2 interpolated the bands from 582 irreducible k-points. The sums over the Fermi surface are at 300 K, without spin–orbit coupling. The plasma frequency is Drude's, unscreened. All electrons are taken to have one mean free path λ, which isn't calculated. Correlations that make electrons heavier are left out.", "In reality an actinide's 5f bands are much changed by spin–orbit coupling and by correlation, which are left out, so these figures are only a rough guide wherever those bands reach the Fermi level.", "These are the figures of the magnetic order that is given, and can change much with that order.", "The remaining notes are on the crystal's structure and ground state.", "A partly filled 5f shell has several states in r²SCAN, and a calculation can end in one that is up to 0.1 eV per atom above the lowest, with another gap and another ranking of the magnetic orders.", "r²SCAN puts the filled 5f levels of plutonium too high and the empty ones too low, which can close a gap, and then makes its magnetic order unreliable.", "The ground state's two gaps alone don't show whether spin–orbit coupling has inverted the bands.", "Without a U, r²SCAN+rVV10 can turn an insulating sulfide or selenide with moments into a metal, as r²SCAN did GaV₄S₈ in our tests, though most such metals had no gap in HSE06 either.", "r²SCAN+rVV10 can give a metal moments that are too large, or that the real one lacks, and can choose the wrong order."], "caution": "Some of these results are doubtful; see the notes after them.", "values": {"plasma_frequency_eV": 0.24, "rms_fermi_velocity_1e5_m_per_s": 0.59, "resistivity_times_mean_free_path_1e-16_ohm_m2": 606, "lowest_plasma_frequency_eV": 0.06, "highest_plasma_frequency_eV": 0.39, "resistivity_times_mean_free_path_along_best_axis_1e-16_ohm_m2": 239, "resistivity_times_mean_free_path_along_worst_axis_1e-16_ohm_m2": null, "spin_polarisation_of_current_percent": 100}, "structure": {"cell": {"a": 6.81, "b": 11.36, "c": 7.713, "beta": 106.54}, "sites": [["K", "4g", 0, 0.1716, 0], ["Pu", "4h", 0, 0.3336, 0.5], ["V", "2c", 0, 0, 0.5], ["S", "4i", 0.2395, 0, 0.306], ["S", "8j", 0.2232, 0.1569, 0.693]], "relaxed_in": "r²SCAN+rVV10", "starting_structure": "a calculated one from the Alexandria database"}, "ground_state": {"method": "r²SCAN+rVV10", "program": "dft", "energy_above_hull_meV_per_atom": 58, "magnetic_order": "ferromagnetic", "kind_of_order_is_decided_in_this_method": false}, "notes_on_the_results": {"notes": ["The plasma frequency is 0.39 eV along a, 0.11 along b and 0.06 normal to the ab plane, with a root mean square of 0.24.", "The resistivity times λ is 239 × 10⁻¹⁶ Ω m² along a, 1600 along b and 6100 normal to the ab plane, with a harmonic mean of 606. A product of over 999 isn't given as a value, since it is only rough, and the k-mesh's noise can make it far too low.", "The mean plasma frequency is 0.24 eV for the majority spin and 0.00 eV for the minority spin, which add in squares. In these sums the two spins have 0.16 and 0.00 states per eV and atom. With one relaxation time, the current's spin polarisation is 100%, in favour of the majority spin.", "A plasma frequency under 0.2 eV may be mostly the k-mesh's noise.", "In this method it has few carriers, whose number rests on a slight overlap of the bands, so these figures are only rough.", "The remaining notes are on the crystal's structure and ground state.", "The ground state's moments on plutonium are the spins alone, without the orbital moments that spin–orbit coupling brings. The real moments on plutonium, and their order, may be quite different, or they may vanish.", "The magnetic order is undecided, since the lowest states are too close to rank with confidence."]}, "run_times": {"this_property": ["r²SCAN+rVV10 single point with band energies, 5 runs (11 atoms, 360 k-points, spin-polarised): from 2.3 min (bands at 88 k-points) to 4.1 min (bands at 582 k-points) on 16 vCPUs (Intel Xeon), summing to 15 min.", "BoltzTraP2, band interpolation and Boltzmann transport, 3 runs (11 atoms, 7 bands): from 3 s (88 irreducible k-points) to 6 s (582 irreducible k-points) on 4 vCPUs (AMD EPYC), summing to 14 s.", "Together these used 4.0 vCPU-hours."]}}